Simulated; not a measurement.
{"formula": "BaCa4Co2N4", "space_group": "P4/ncc", "property": "band gap and magnetic moments under pressure", "method": {"name": "r²SCAN, from cells of slightly less and more volume with the shape and atoms relaxed, at 0 K", "program": "dft", "known_error": "In our tests of r²SCAN on nine mostly stiff crystals without moments, the gap's dE/d ln V was on average 1.0 eV from the measured one and its dE/dP 7 meV per GPa, though a soft crystal's error per GPa can be many times that, and those tests say nothing of a magnet's slopes."}, "notes": ["The remaining notes are on the crystal's structure and ground state.", "r²SCAN can choose the wrong magnetic order, or give one to a crystal that really has none."], "caution": "Some of these results are doubtful; see the notes after them.", "values": {"gap_slope_with_pressure_meV_per_GPa": 10.1, "gap_slope_with_log_volume_eV": -0.7, "least_direct_gap_slope_with_log_volume_eV": -0.76, "log_moment_slope_with_log_volume": 0.2, "hydrostatic_bulk_modulus_GPa": 70.1}, "structure": {"origin_choice": 2, "cell": {"a": 8.317, "c": 12.102}, "sites": [["Ba", "4c", 0.25, 0.25, 0.156], ["Ca", "16g", 0.0844, 0.6302, 0.0944], ["Co", "8f", 0.0931, 0.9069, 0.25], ["N", "16g", 0.069, 0.6257, 0.8951]], "relaxed_in": "r²SCAN", "starting_structure": "a measured one from the Crystallography Open Database"}, "ground_state": {"method": "r²SCAN", "program": "dft", "energy_above_hull_meV_per_atom": 0, "band_gap_eV": 0.74, "magnetic_order": "antiferromagnetic"}, "notes_on_the_results": {"notes": ["With 2% less and more volume (steps of 0.02 in ln V), and the shape and atoms relaxed, in the same magnetic order, the pressure changes by +1.46 and −1.35 GPa, which is a bulk modulus of 70.1 GPa. Each 1% of volume changes a by 0.38% and c by 0.23%.", "The r²SCAN gap changes by +14 meV when squeezed and by −15 meV when stretched, so dE/d ln V is −0.70 eV and dE/dP is 10.1 meV per GPa.", "The least direct gap changes by +15 meV when squeezed and by −16 meV when stretched, so its dE/d ln V is −0.76 eV and its dE/dP is 10.9 meV per GPa.", "The integral of the spin density's size, which is 0.45 μB per atom, changes by −0.40% when squeezed and by +0.39% when stretched, so d ln m/d ln V is 0.20.", "A slope of under 1 eV in the volume is within the method's error, so even its sign is unsure.", "The remaining notes are on the crystal's structure and ground state.", "Without a U, the gap in r²SCAN of a compound with moments on an open d shell can be several times too narrow."]}, "run_times": {"this_property": ["r²SCAN relaxation in a fixed cell, 5 runs (88 atoms, 36 k-points, spin-polarised): from 4.8 min (1 step) to 12 min (4 steps) on 16 vCPUs (AMD EPYC), summing to 40 min.", "r²SCAN single point with band energies, 3 runs (88 atoms, 36 k-points, bands at 42 k-points, spin-polarised): 7.3 to 14 min each on 16 vCPUs (AMD EPYC), summing to 30 min.", "Together these used 19 vCPU-hours."]}}